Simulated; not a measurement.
{"formula": "Rb3RuH7", "space_group": "Fmm2", "property": "Mössbauer parameters", "of": {"nucleus": "99Ru"}, "method": {"name": "r²SCAN", "program": "our DFT code", "known_error": "In our tests its isomer shifts missed 11 measured ones by 0.06 mm/s on average, of a range of 1.9."}, "notes": ["The parameters are for atoms at rest. Velocities are for the γ ray of 89.4 keV. The coupling is eQVzz, for the excited level's tabulated quadrupole moment Q of +231 mb (Stone, IAEA, INDC(NDS)-0833, 2021).", "The isomer shift is against Ru metal, from the density at the nucleus by a straight line that is fitted to the measured shifts of 11 sites. Four of those are complex ions, which we calculated in salts of our own choice. We haven't compared this nucleus's calculated couplings with measured ones.", "The remaining notes are on the crystal's structure and ground state.", "The gap in r²SCAN is typically 20 to 30% too narrow, by our tests."], "values": {"sites": {"Ru": {"isomer_shift_mm_per_s": -0.12, "quadrupole_coupling_mm_per_s": -0.75, "Vzz_1e21_V_per_m2": -9.63, "asymmetry": 0.06, "Vzz_axis": "along b (towards a neighbouring H)"}}}, "structure": {"cell": {"a": 8.659, "b": 9.222, "c": 8.499}, "sites": [["Rb", "4a", 0, 0, 0], ["Rb", "8b", 0.25, 0.25, 0.2385], ["Ru", "4a", 0, 0, 0.4839], ["H", "4a", 0, 0, 0.6811], ["H", "8c", 0, 0.1873, 0.4841], ["H", "8d", 0.1072, 0, 0.325], ["H", "8d", 0.1848, 0, 0.5373]], "relaxed_in": "r²SCAN", "starting_structure": "a calculated one from the Alexandria database"}, "ground_state": {"method": "r²SCAN", "program": "our DFT code", "energy_above_hull_meV_per_atom": 0, "magnetic_order": "none"}, "repeats": [{"of": "a Mössbauer calculation", "report": ["Mössbauer parameters of ⁹⁹Ru, by VASP in r²SCAN, for the crystal at rest and without moments. Every atom is held where it was in our DFT code's calculation of the quadrupole splitting.", "Ru: quadrupole coupling eQVzz −0.52 mm/s, from Vzz = −6.77 along b (towards a neighbouring H) and η = 0.09.", "Vzz is in 10²¹ V/m², and the coupling is for Q = +231 mb, which is the excited level's.", "By ABINIT in r²SCAN, with every atom held where it was in our DFT code's calculation, the isomer shift of ⁹⁹Ru is −0.13 mm/s at Ru. ABINIT freezes the core electrons, so it has a straight-line calibration of its own, which misses 11 measured sites by 0.06 mm/s on average.", "ABINIT's shift is for our DFT code's structure, and comes from a line of its own, fitted to nearly the same measured crystals. The number of sites follows from the structure, which the repeat holds, so it isn't checked."]}], "notes_on_the_results": {"notes": ["By Löwdin's projections, Ru's d orbitals hold 7.51 electrons, and dxy + dx²−y² − (dxz + dyz)/2 − dz² is −0.53, with z along the axis of Vzz. These counts move charge from anions to cations, so they compare only between sites with like neighbours, and to about 0.03 electron. A positive imbalance makes Vzz more positive, but uneven p orbitals, which aren't counted, often outweigh it."]}, "run_times": {"this_property": ["Our DFT code, r²SCAN single point with electric field gradients (11 atoms, 6×6×6 k-mesh): 15 s on 4 vCPUs (Intel Xeon).", "Our DFT code, r²SCAN single point (11 atoms, 6×6×6 k-mesh): 23 s on 4 vCPUs (Intel Xeon).", "Together these used 2.5 vCPU-minutes."]}}